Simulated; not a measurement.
{"formula": "Mn3Fe3Ga2", "space_group": "Pmmm", "property": "surface energy and work function", "of": {"face": "(1 1 2)", "terminations": ["Mn3Fe3Ga2, with Mn3Fe3Ga2 at 2.16 Å beneath it as cut", "Mn3Fe3Ga2, with Mn3Fe3Ga2 at 2.16 Å beneath it as cut"]}, "method": {"name": "r²SCAN on a slab", "program": "dft", "known_error": "In our r²SCAN tests on four faces of Fe and Ni, work functions were 0.25 to 1.0 eV too low, and Fe's mean surface energy matched measurement; other magnets' are untested."}, "notes": ["The slab was started in the crystal's magnetic order, and no other was tried at the face.", "The surface stress is rough: in our test on one face of a metal, it went from 0.8 to 1.9 N/m with the mesh and the thickness.", "The moments are sizes, for each element's outermost atoms, however deep those lie. Each is within a sphere whose radius is about 0.4 of its atom's shortest bond, so a change in that bond at the face changes the value by that alone.", "The cut breaks 16.5 Mn–Fe (2.58 to 2.70 Å), 12.4 Fe–Ga (2.64 to 2.73 Å), 12.4 Mn–Ga (2.58 to 2.68 Å), 4.1 Fe–Fe (2.58 Å) and 4.1 Mn–Mn (2.69 to 2.73 Å) bonds per nm², for the two new faces together.", "The slab's two sides end in the same planes, but their atoms may lie differently, so its energy and stress are their means, and any pair of numbers has one for each.", "The slab is bare and stoichiometric. A learned potential (PET-OMat) chose its cut and starting positions, from which r²SCAN relaxed it, with its middle held. A reconstruction may have been missed, and no other thickness was tried.", "The remaining notes are on the crystal's structure and ground state.", "r²SCAN puts the magnetic metals Cr, Fe and Co too low in energy beside many of their compounds, so one that has been made can seem unstable, most of all where that element is among its competing phases.", "r²SCAN can give a metal moments that are too large, or that the real one lacks, and can choose the wrong order.", "r²SCAN's large moments on Mn made several metals' volumes over 5% too large in our tests."], "caution": "The crystal's structure or ground state is in some doubt; see the notes after the results.", "values": {"mean_surface_energy_J_per_m2": 1.74, "work_function_eV": [4.55, 4.54], "mean_tensile_surface_stress_averaged_over_directions_N_per_m": 1.2, "outer_atoms_move_out_from_slab_middle_A": [{"Ga": 0.1, "Mn": 0.09, "Fe": -0.13}, {"Ga": 0.13, "Mn": 0.09, "Fe": -0.12}], "moment_within_spheres_of_topmost_atoms_μB": [{"Mn": 3.78, "Fe": 2.84}, {"Mn": 3.78, "Fe": 2.88}], "their_moment_within_spheres_in_the_crystal_μB": [{"Mn": 3.39, "Fe": 2.73}, {"Mn": 3.39, "Fe": 2.73}]}, "structure": {"cell": {"a": 3.623, "b": 3.679, "c": 7.839}, "sites": [["Mn", "1a", 0, 0, 0], ["Mn", "2r", 0, 0.5, 0.2541], ["Fe", "1c", 0, 0, 0.5], ["Fe", "1f", 0.5, 0.5, 0], ["Fe", "1h", 0.5, 0.5, 0.5], ["Ga", "2s", 0.5, 0, 0.2519]], "relaxed_in": "r²SCAN", "starting_structure": "a calculated one from the Alexandria database", "slab": {"atoms": 80, "thickness_A": 10.8, "surface_cell": {"a": 5.16, "b": 18.77, "gamma": 90.5}}}, "ground_state": {"method": "r²SCAN", "program": "dft", "energy_above_hull_meV_per_atom": 35, "magnetic_order": "antiferromagnetic"}, "notes_on_the_results": {"notes": ["The remaining notes are on the crystal's structure and ground state.", "In its magnetic order, a distortion shifts atoms by up to 0.02 Å, which is averaged out in the structure that is given."]}, "run_times": {"this_property": ["The learned potential PET-OMat, first guess at the structure, which DFT may not use (16 atoms): 8 s on 4 vCPUs (AMD EPYC).", "The learned potential PET-OMat, screening and relaxations of candidate slabs, 3 runs (at most 96 atoms): from 35 s (1 face) to 2.0 min (12 faces) on 16 vCPUs (AMD EPYC), summing to 3.2 min.", "r²SCAN relaxation in a fixed cell, 4 runs (spin-polarised, cell with vacuum, 5 steps): from 38 s (16 atoms, 100 k-points) to 5.4 min (80 atoms, 14 k-points) on 16 vCPUs, summing to 9.2 min.", "r²SCAN single point, 7 runs (spin-polarised): from 53 s (16 atoms, 1,125 k-points) to 9.5 min (80 atoms, 33 k-points, cell with vacuum) on 16 vCPUs (Intel Xeon), summing to 25 min.", "Together these used 10 vCPU-hours.", "These runs were for 4 cuts of its faces together."]}}